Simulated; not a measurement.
{"formula": "MgAl2GeN4", "space_group": "I-42m", "property": "large polarons", "method": {"name": "r²SCAN, by Fröhlich's model and Feynman's solution of it, from the band masses, the Born charges and the vibrations at Γ", "program": "dft", "known_error": "In our tests on six simple semiconductors and halides, the electrons' coupling lay within 20% of the value that follows from measurements in five (listed by Devreese, arXiv:cond-mat/0004497) and was half of it in CuCl (whose measured phonon we took from memory), and holes, edges of d or f bands and compounds of Pb, Bi or Po weren't tested."}, "notes": ["Masses are in electron masses, at the polar phonons' energy from each band edge, and α is the Fröhlich coupling. The model leaves out short-range forces, which can trap a carrier whatever its α.", "The remaining notes are on the crystal's structure and ground state.", "The gap in r²SCAN is typically 20 to 30% too narrow, by our tests."], "structure": {"cell": {"a": 4.501, "c": 8.716}, "sites": [["Mg", "2a", 0, 0, 0], ["Al", "4d", 0, 0.5, 0.25], ["Ge", "2b", 0, 0, 0.5], ["N", "8i", 0.2318, 0.2318, 0.3687]], "relaxed_in": "r²SCAN", "starting_structure": "a calculated one from the Alexandria database"}, "values": {"electron_frohlich_coupling": 0.688, "electron_polaron_binding_meV": 72, "electron_polaron_mass_m_e": 0.4, "hole_frohlich_coupling": 1.98, "hole_polaron_binding_meV": 211, "hole_polaron_mass_m_e": null, "mean_longitudinal_polar_phonon_meV": 104}, "ground_state": {"method": "r²SCAN", "program": "dft", "energy_above_hull_meV_per_atom": 38, "magnetic_order": "none"}, "notes_on_the_results": {"notes": ["ε∞ is 4.49 and ε₀ is 8.26, and 1/ε∞ − 1/ε₀, as a mean over directions, is 0.102. The longitudinal polar modes that screen most lie at about 106 meV.", "Electrons, at Γ: the conductivity mass is 0.35, and α uses ⟨√m⟩² = 0.35. Summed over the polar modes, α is 0.69, and with a mean phonon of 104 meV the length √(ħ/2mω) is 10.3 Å. The polaron is bound by 71.9 meV, and its mass is 0.40.", "Holes, at Γ: the conductivity mass is 2.7, and α uses ⟨√m⟩² = 2.9, over 2 bands. Summed over the polar modes, α is 1.98, and with a mean phonon of 104 meV the length √(ħ/2mω) is 3.6 Å. The polaron is bound by 211 meV, and its mass is 4.1. The bands' mixing, which is left out, would make the polaron heavier. By direction and band, the masses run from about 0.36 to 27 or more, so one mass stands for them only roughly. So heavy a carrier, with so short a length, may really be a small polaron, which this model doesn't describe. Many carriers would lie further from the edge than the band was followed, so the conductivity mass and the polaron's mass are rough. The band is no ellipsoid, and by a rough estimate its warping could change the polaron's mass by over a fifth. So the polaron's mass counts as no value. By another interpolation of the bands, summed over the whole zone with any other valleys, the conductivity mass is about 2.4 instead.", "Each band within 0.12 eV of an edge is calculated out to 0.4 Å⁻¹ from it, and interpolated smoothly between the calculated directions. The conductivity mass is from the carriers' mean squared speed in those bands, by Boltzmann's weights. Their kT is set to two fifths of the phonons' energy, so that a parabolic band's current would be carried at that energy.", "For the coupling and the range of masses, a band is taken as a parabola in each direction, which understates α and the polaron's mass where it flattens further out. Where it doesn't reach the phonons' energy, the parabola is fitted where it comes nearest to that, and is rough. In the coupling, a split-off band counts by its Boltzmann factor at 300 K, or is left out if it's over 0.04 eV away and flat in some direction. A polaron's mass is the conductivity mass times the factor that Feynman's whole solution gives for the ellipsoid that best fits its band."]}, "run_times": {"this_property": ["r²SCAN DFPT Γ-point phonons, permittivity and Born charges with their ground state (8 atoms, 5×5×5 k-mesh, further k-points of its own for the field's response): 22 s on 4 vCPUs (AMD EPYC).", "r²SCAN single point with band energies, 2 runs (8 atoms, 5×5×5 k-mesh): 5 s (bands at 3 k-points) and 7 s (bands at 49 k-points) on 4 vCPUs (AMD EPYC).", "Together these used 2.3 vCPU-minutes."]}}